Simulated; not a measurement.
{"material": "amorphous Y₇₉Al₁₆La₅ oxide", "nominal_atomic_percent": {"Al": 6.4, "La": 2.0, "O": 60.0, "Y": 31.6}, "how_its_cells_were_made": "The learned potential PET-MAD-S 1.6 cooled 6 melts of about 100 atoms (starting temperature 3400 to 4100 K) at 74 to 240 K/ps, with its pressure corrected to DFT's, to 45% of their starting temperature, and then to 300 K in a few ps. VASP, in r²SCAN+rVV10 without spin, then relaxed each glass's atoms and volume at 0 K. Springs kept the hot anions from pairing. So fast a quench leaves more disorder than a real glass has, and the composition may really crystallise or unmix.", "cell": "Number 6 of 6. One cell's values scatter about the glass's.", "atoms_in_the_cell": {"Al": 6, "La": 2, "O": 60, "Y": 32}, "structure": {"method": "A learned potential's quench, last relaxed in r²SCAN+rVV10 by our DFT code.", "cubic_cell_side_angstrom": 11.251, "positions_angstrom": {"Al": [[10.12, 9.57, 2.62], [7.33, 7.96, 8.58], [11.1, 7.6, 0.38], [5.16, 1.38, 4.18], [10.23, 8.38, 8.82], [10.77, 5.32, 9.5]], "La": [[11.03, 0.8, 6.78], [5.03, 9.63, 10.22]], "O": [[11.11, 5.25, 5.33], [2.27, 6.53, 7.07], [9.9, 8.48, 10.53], [5.61, 1.26, 0.3], [8.61, 10.27, 1.99], [1.65, 10.78, 6.11], [4.51, 2.32, 2.84], [0.11, 9.39, 7.95], [9.75, 0.64, 10.97], [7.56, 10.86, 6.03], [3.01, 9.28, 8.33], [6.55, 8.08, 4.69], [8.97, 4.72, 9.62], [3.66, 0.73, 4.85], [3.43, 10.19, 2.53], [6.22, 0.21, 3.4], [0.74, 1.0, 8.9], [8.29, 4.26, 5.61], [6.94, 7.34, 10.16], [9.28, 1.69, 5.39], [0.69, 2.56, 5.41], [5.62, 4.52, 11.02], [6.04, 8.98, 7.97], [7.66, 6.43, 1.57], [9.66, 1.62, 2.71], [7.92, 3.93, 2.86], [8.71, 8.93, 8.03], [1.14, 8.35, 4.36], [10.59, 5.94, 11.2], [6.32, 3.36, 8.2], [0.01, 3.06, 0.02], [5.77, 2.39, 5.47], [3.89, 9.03, 5.56], [5.42, 5.15, 2.6], [1.12, 6.96, 1.64], [4.05, 7.49, 2.55], [9.76, 9.85, 4.35], [4.8, 5.96, 8.22], [10.59, 6.71, 8.36], [3.0, 10.49, 11.1], [3.06, 4.24, 5.37], [5.23, 0.42, 8.48], [7.33, 10.25, 10.35], [3.26, 3.15, 8.13], [3.94, 7.58, 10.91], [1.74, 1.24, 2.52], [8.77, 1.35, 8.14], [0.38, 10.24, 2.08], [7.46, 6.65, 7.42], [8.0, 2.8, 0.21], [1.46, 5.18, 9.92], [3.1, 2.34, 10.97], [5.36, 5.69, 5.3], [1.22, 8.24, 10.6], [5.99, 8.89, 1.23], [11.06, 3.9, 8.29], [9.12, 6.91, 4.84], [10.04, 7.98, 1.91], [10.64, 4.77, 2.49], [2.35, 4.4, 2.7]], "Y": [[3.71, 5.71, 3.74], [8.32, 8.78, 5.68], [1.62, 2.89, 9.55], [6.76, 5.2, 9.3], [1.34, 4.48, 6.64], [1.43, 10.21, 9.56], [8.37, 0.3, 3.99], [9.57, 2.48, 9.82], [6.1, 3.32, 1.59], [1.64, 8.52, 6.47], [4.91, 2.33, 9.68], [5.48, 6.62, 0.94], [1.82, 10.54, 3.87], [7.2, 5.74, 3.96], [1.1, 4.8, 1.02], [2.43, 2.64, 4.02], [2.82, 6.75, 9.21], [9.92, 3.39, 4.14], [8.98, 4.72, 1.0], [7.61, 2.43, 6.56], [2.59, 8.55, 1.2], [7.78, 0.54, 0.59], [5.27, 9.28, 3.3], [9.41, 5.7, 6.7], [11.13, 1.12, 1.31], [7.39, 10.91, 8.23], [5.16, 7.46, 6.53], [8.11, 8.45, 0.61], [3.6, 0.88, 1.28], [4.73, 4.1, 6.75], [3.85, 10.86, 6.77], [11.07, 6.73, 3.61]]}}, "density": {"method": "The volume that VASP's r²SCAN+rVV10 gave after the learned potential's quench.", "known_error": "It was 4% from the measured density (root mean square) in 45 oxide glasses and dense films.", "g_per_cm3": 4.95}, "thermal_conductivity": {"method": "Calculated by the harmonic theory of Allen and Feldman, in r²SCAN+rVV10 without spin, by our plane-wave PAW DFT code. That relaxed the cell's atoms again at its volume, to 0.003 eV/Å, and found its force constants by perturbation theory, at 500 eV and Γ. They were interpolated to 4×4×4 wavevectors, with the long-ranged forces of the Born charges. A mode's diffusivity sums its couplings to the others by the heat flux, and we gave that sum's delta function a Gaussian's standard deviation of 1 meV, which is four spacings of the lower half of the modes. The modes have Bose–Einstein statistics, and the structure is frozen at every temperature. Anharmonicity, the long free paths of sound waves, any electrons' heat and a film's interfaces are left out.", "known_error": "It usually reads low, and it failed its check on films. For about 55 bulk oxide glasses at room temperature, it gave a median 0.8 of the measured value, and 0.65 to 1.1 for eight in ten. About a quarter of those were measured as diffusivities, which we multiplied by our own heat capacities. For 19 oxide and nitride films the median was 0.8 too, but that range was 0.5 to 1.6, and it predicted the changes between one laboratory's films no better than assuming none. In–Zn and In–Ga–Zn oxides read 0.45 to 0.75, and no oxide of Hf or Zr could be checked. Other temperatures are nearly unchecked, and the cold values can be much lower still, as Si₃N₄'s was at 100 K.", "at_300_k_w_per_m_k": 0.877, "along_x_y_and_z_at_300_k_w_per_m_k": [0.849, 0.895, 0.887], "by_temperature_w_per_m_k": {"100 K": 0.469, "150 K": 0.64, "200 K": 0.753, "250 K": 0.827, "300 K": 0.877, "400 K": 0.936, "500 K": 0.968, "600 K": 0.986}}, "dielectric_response": {"method": "Perturbation theory in r²SCAN+rVV10 by our DFT code, on a shifted 2×2×2 mesh, with the ions' part from the harmonic modes at Γ. One soft mode can dominate that part in a cell.", "known_error": "These weren't themselves checked against measurements. In 356 oxide cells both constants were a median 2% above those of a method in VASP, whose static constant erred by about 25% against measured oxides. That one was 1.6 to 1.8 times too high for five of nine films with much La or Zr, and only 0.4 to 0.6 of the four highest measured constants, those of Nb₂O₅, SrTa₂O₆, LaLuO₃ and a bismuth borate.", "electronic_dielectric_constant": 3.8, "static_dielectric_constant": 16.9, "mean_born_charges_e": {"Al": 2.7, "La": 4.03, "O": -2.36, "Y": 3.67}}, "notes_on_the_results": {"remarks": ["1 of the 6 melts showed Bragg peaks at first, and ended amorphous only when cooled again, faster."]}, "run_times": ["r²SCAN+rVV10 relaxation, perturbation theory with a field and Allen–Feldman sums in our DFT code (100 atoms): 556 s on 16 vCPUs (AMD EPYC)."]}